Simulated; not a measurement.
{"formula": "CsAm2Cl8", "space_group": "C2/m", "property": "plasma frequency and Fermi velocity", "method": {"name": "r²SCAN+rVV10", "program": "The DFT code and BoltzTraP2 26.3.1", "known_error": "In our tests on 28 metals, its plasma frequencies missed the measured ones by 13% in the median and were mostly too high, most of all in the magnets Fe and FeSn, at 1.7 and 2.6 times the measured."}, "notes": ["BoltzTraP2 interpolated the bands from 1642 irreducible k-points. The sums over the Fermi surface are at 300 K, without spin–orbit coupling. The plasma frequency is Drude's, unscreened. All electrons are taken to have one mean free path λ, which isn't calculated. Correlations that make electrons heavier are left out.", "In reality an actinide's 5f bands are much changed by spin–orbit coupling and by correlation, which are left out, so these figures are only a rough guide wherever those bands reach the Fermi level.", "These are the figures of the magnetic order that is given, and can change much with that order.", "The remaining notes are on the crystal's structure and ground state.", "Nearly all the compounds of Am from which the hull is built are copies of like elements' compounds, so a missing competing phase is likelier than usual.", "A partly filled 5f shell has several states in r²SCAN, and a calculation can end in one that is up to 0.1 eV per atom above the lowest, with another gap and another ranking of the magnetic orders. In our tests against measurement, r²SCAN bound trivalent americium too weakly, by about 0.8 eV for each Am atom, and tetravalent by 0.4. So it can make americium divalent where it really isn't.", "r²SCAN+rVV10 can give a metal moments that are too large, or that the real one lacks, and can choose the wrong order."], "caution": "The crystal's structure or ground state is in some doubt; see the notes after the results.", "values": {"plasma_frequency_eV": 0.51, "rms_fermi_velocity_1e5_m_per_s": 0.67, "resistivity_times_mean_free_path_1e-16_ohm_m2": 139, "lowest_plasma_frequency_eV": 0.43, "highest_plasma_frequency_eV": 0.58, "resistivity_times_mean_free_path_along_best_axis_1e-16_ohm_m2": 111, "resistivity_times_mean_free_path_along_worst_axis_1e-16_ohm_m2": 182, "spin_polarisation_of_current_percent": 100}, "structure": {"cell": {"a": 8.479, "b": 12.936, "c": 5.379, "beta": 99.24}, "sites": [["Cs", "2a", 0, 0, 0], ["Am", "4h", 0, 0.323, 0.5], ["Cl", "4g", 0, 0.2666, 0], ["Cl", "4i", 0.4063, 0, 0.2226], ["Cl", "8j", 0.1912, 0.1391, 0.5689]], "relaxed_in": "r²SCAN+rVV10", "starting_structure": "a guess, made by putting other elements into another crystal's structure, with its cell estimated from like compounds, by learned potentials and a fit to DFT's volumes"}, "ground_state": {"method": "r²SCAN+rVV10", "program": "dft", "energy_above_hull_meV_per_atom": 16, "magnetic_order": "ferromagnetic"}, "notes_on_the_results": {"notes": ["The plasma frequency is 0.58 eV along [101], 0.50 along b and 0.43 at 25° from c, with a root mean square of 0.51.", "The resistivity times λ is 111 × 10⁻¹⁶ Ω m² at 3° from [101], 140 along b and 182 at 23° from c, with a harmonic mean of 139.", "The mean plasma frequency is 0.51 eV for the majority spin and 0.00 eV for the minority spin, which add in squares. In these sums the two spins have 0.58 and 0.00 states per eV and atom. With one relaxation time, the current's spin polarisation is 100%, in favour of the majority spin.", "The remaining notes are on the crystal's structure and ground state.", "The ground state's moments on americium are the spins alone, without the orbital moments that spin–orbit coupling brings. The real moments on americium, and their order, may be quite different, or they may vanish.", "r²SCAN puts the filled 5f levels of americium too high and the empty ones too low, which can close a gap, and then makes its magnetic order unreliable. Such salts are usually insulators, so the real crystal may well have a gap.", "Spin–orbit coupling takes the ground state's density of states at the Fermi level from 0.63 to 0.83 per eV per atom. So large a change may come from a sharp peak, and is then unreliable."]}, "run_times": {"this_property": ["r²SCAN+rVV10 single point with band energies, 10 runs (11 atoms, 324 k-points, spin-polarised): from 1.8 min (bands at 222 k-points) to 3.6 min (bands at 320 k-points) on 16 vCPUs (Intel Xeon), summing to 29 min.", "BoltzTraP2, band interpolation and Boltzmann transport, 4 runs (11 atoms, 8 bands): from 4 s (88 irreducible k-points) to 18 s (1,642 irreducible k-points) on 4 vCPUs (Intel Xeon), summing to 31 s.", "Together these used 7.7 vCPU-hours."]}}